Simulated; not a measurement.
{"formula": "HfTiTaNb", "space_group": "P4mm", "property": "magnetic ground state among collinear orders", "method": {"name": "r²SCAN", "program": "dft", "known_error": "On metals with no moment on V to Ni or in an f shell in our tests, it told rightly whether a magnet has a net moment or is an antiferromagnet in 4 of 7, gave moments to 7 of 18 that have no magnetic order, and made weak magnets' moments several times too large. Its competing phases and elements may have used any of our builds. Put on one zero, their energies agreed within 0.13 meV per atom in nine of ten, but about one magnetic run in fifty ended in another state."}, "notes": ["The moments are spins alone, and a site's is that within a sphere whose radius is about 0.4 of its atom's shortest bond.", "The values with spin–orbit coupling rest on a further run, with no atom moved and the spins started along c. All the others leave it out."], "caution": "Some of these results are doubtful; see the notes after them.", "values": {"magnetic_order": "antiferromagnetic", "kind_of_order_is_decided_in_this_method": true, "net_moment_μB_per_formula_unit": 0.0, "site_moments_μB": {"Ti": [0.95, -0.95], "Ta": [0.29, -0.29]}, "with_spin_orbit": {"sizes_of_spin_moments_μB": {"Ti": 0.94, "Ta": 0.27}}, "without_it_on_the_same_k_points": {"sizes_of_spin_moments_μB": {"Ti": 0.96, "Ta": 0.27}}, "list_of_orders": [{"order": "spins opposed in all of the Ti–Ti pairs at 3.34 Å and half at 6.77 Å", "energy_meV_per_magnetic_atom": -36}, {"order": "the ground state's order (spins opposed in all of the Ti–Ti pairs at 3.34 Å and none at 6.77 Å)", "energy_meV_per_magnetic_atom": -35}, {"order": "spins opposed in all of the Ti–Ti pairs at 3.34 Å and all at 6.77 Å", "energy_meV_per_magnetic_atom": -33}, {"order": "no moments", "energy_meV_per_magnetic_atom": 0}]}, "structure": {"cell": {"a": 3.342, "c": 6.82}, "sites": [["Hf", "1a", 0, 0, 0], ["Ti", "1b", 0.5, 0.5, 0.2802], ["Ta", "1b", 0.5, 0.5, 0.7283], ["Nb", "1a", 0, 0, 0.5032]], "relaxed_in": "r²SCAN", "starting_structure": "a calculated one from the Alexandria database"}, "ground_state": {"method": "r²SCAN", "program": "dft", "energy_above_hull_meV_per_atom": 67}, "notes_on_the_results": {"notes": ["By their coarse meshes of k-points, the list's energies can be several meV off.", "Spins are opposed in all of the Ti–Ti pairs at 3.34 Å and in none at 4.73 Å. The spins form alternating (110) layers, 2.4 Å apart. Only some starts reach its moments, and DFT often gives such a metal moments that the real one lacks, so this one's may not be real.", "This is the lowest state found from ten collinear starts. The list's distances and energies, per Ti, are from rougher runs with fewer k-points, on the structure relaxed from parallel spins. With the two compared states relaxed and with the full k-points, this state lies 49 meV per Ti below the state without moments. The order that is lowest in the list ends 6.6 meV per Ti above this one."]}}